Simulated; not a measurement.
{"formula": "ZrSeS", "space_group": "P3m1", "property": "lattice thermal conductivity", "of": {"temperature_K": 300}, "method": {"name": "the phonons' Boltzmann equation with three-phonon, four-phonon and isotope scattering, and wave-like tunnelling between branches, on forces from r²SCAN+rVV10", "program": "The DFT code, phono3py 4.13 and FourPhonon 1.3, with our own scripts for the force constants", "known_error": "In our test of r²SCAN+rVV10 near 300 K on 14 crystals of layers or chains, and none of molecules, it was typically a factor of 1.4 from the measured value, and mostly too high."}, "notes": ["Se and S are ordered here on sites with like surroundings, over which a real sample may mix them at random. The conductivity is the ordered model's. Scattering by disorder is left out, so the disordered alloy's may be several times lower, above all where it mixes unlike masses.", "The conductivity is a mean over directions, for the perfect lattice as it is at 0 K, whether or not that survives to this temperature.", "The force constants were fitted to the forces in 128 randomly displaced supercells, with Born charges found by perturbation theory with r²SCAN.", "Across weak bonds the value is the least sure: in three layered crystals, other random supercells moved it by 11 to 24%, and the ratio of the best direction to the worst by up to 37%.", "The strongest bonds set the cubic forces' share, which says little of a loosely held atom.", "The carriers' medians are weighted by the heat that each mode carries, and that of the free path needn't be the product of the other two. These medians follow whichever modes still carry the heat, so more scattering can raise them.", "The carriers' speed along a direction is only its part that way, and the figures that name no direction are of the mean.", "Branches are counted from the lowest at each wavevector.", "The phonons' mesh has 5,733 wavevectors, and a listed mode's share of the heat is that of all its equivalent wavevectors together. The modes nearest Γ also stand for the longer waves that the mesh misses, so their shares, and those of the lowest frequencies, depend on the mesh.", "Tunnelling between branches is in the conductivity, and is left out of the shares of the heat and of the medians.", "The grains' walls are taken to scatter every phonon. The values by axis within one grain include tunnelling.", "Wavevectors q are in the reciprocal axes of the conventional cell."], "caution": "Some of these results are doubtful; see the notes after them.", "values": {"conductivity_W_per_m_K": 9.4, "conductivity_by_axis_W_per_m_K": {"a": 13, "b": 13, "c": 3.1}, "isotopically_pure_conductivity_W_per_m_K": 9.6, "conductivity_in_100_nm_grains_W_per_m_K": 5.2, "conductivity_by_axis_within_one_100_nm_grain_W_per_m_K": {"a": 7.2, "b": 7.2, "c": 1.2}, "frequency_below_which_heat_is_carried_in_100_nm_grains_cm-1": {"50%": 68, "90%": 136}, "percent_of_heat_by_the_lowest_three_branches_in_100_nm_grains": 92, "lattice_thermal_diffusivity_mm2_per_s": 5.9, "isochoric_heat_capacity_MJ_per_m3_K": 1.59, "heat_carriers": {"median_free_path_nm": 67, "median_speed_km_per_s": 3.0, "median_lifetime_ps": 21, "percent_of_heat_capacity_that_carries_half_the_heat": 1.7}, "heat_carriers_along_the_best_direction": {"median_speed_km_per_s": 2.5, "median_lifetime_ps": 16, "percent_of_heat_capacity_that_carries_half_the_heat": 1.2}, "heat_carriers_along_the_worst_direction": {"median_speed_km_per_s": 1.7, "median_lifetime_ps": 83, "percent_of_heat_capacity_that_carries_half_the_heat": 0.15}, "frequency_below_which_heat_is_carried_cm-1": {"50%": 47, "90%": 123}, "percent_of_heat_by_frequency_cm-1": {"0 to 20": 12, "20 to 40": 29, "40 to 60": 18, "60 to 80": 10, "80 to 100": 8, "100 to 120": 11, "120 to 140": 6, "over 140": 5}, "percent_of_heat_by_branch": {"1": 20, "2": 30, "3": 45, "4": 1, "5": 1, "6": 0, "7 to 9": 2}, "modes_that_carry_the_most_heat": [{"branch": 3, "at": "q = (1/21, 0, 0)", "equivalent_wavevectors": 6, "frequency_cm-1": 26, "speed_km_per_s": 5.2, "lifetime_ps": 120, "percent_of_heat": 3.9}, {"branch": 3, "at": "q = (1/21, 0, 1/13)", "equivalent_wavevectors": 6, "frequency_cm-1": 26, "speed_km_per_s": 4.9, "lifetime_ps": 140, "percent_of_heat": 3.4}, {"branch": 2, "at": "q = (1/21, 0, 0)", "equivalent_wavevectors": 6, "frequency_cm-1": 16, "speed_km_per_s": 3.3, "lifetime_ps": 180, "percent_of_heat": 2.5}, {"branch": 2, "at": "q = (0, 1/21, 1/13)", "equivalent_wavevectors": 6, "frequency_cm-1": 17, "speed_km_per_s": 3.0, "lifetime_ps": 220, "percent_of_heat": 2.1}, {"branch": 3, "at": "q = (0, 1/21, 1/13)", "equivalent_wavevectors": 6, "frequency_cm-1": 27, "speed_km_per_s": 4.9, "lifetime_ps": 69, "percent_of_heat": 1.8}, {"branch": 3, "at": "q = (0, 0, 1/13)", "equivalent_wavevectors": 2, "frequency_cm-1": 12, "speed_km_per_s": 2.9, "lifetime_ps": 480, "percent_of_heat": 1.5}, {"branch": 3, "at": "q = (1/21, 1/21, 1/13)", "equivalent_wavevectors": 12, "frequency_cm-1": 44, "speed_km_per_s": 4.9, "lifetime_ps": 33, "percent_of_heat": 1.3}, {"branch": 1, "at": "q = (0, 1/21, 1/13)", "equivalent_wavevectors": 6, "frequency_cm-1": 13, "speed_km_per_s": 2.3, "lifetime_ps": 210, "percent_of_heat": 1.1}], "heat_capacity_weighted_anharmonic_linewidth_percent_of_frequency": 2.4, "cubic_forces_at_classical_thermal_displacements_percent_of_harmonic": 18, "four_phonon_percent_of_heat_carrying_phonons_scattering": 7, "tunnelling_percent_of_conductivity": 1}, "structure": {"cell": {"a": 3.731, "c": 6.029}, "sites": [["Zr", "1a", 0, 0, 0], ["Se", "1b", "1/3", "2/3", 0.2686], ["S", "1c", "2/3", "1/3", 0.7697]], "relaxed_in": "r²SCAN+rVV10", "starting_structure": "a calculated one from the Materials Project"}, "ground_state": {"method": "r²SCAN+rVV10", "program": "dft", "energy_above_hull_meV_per_atom": 0, "magnetic_order": "none"}, "notes_on_the_results": {"notes": ["The conductivity would be 9% higher without four-phonon scattering, and 5% lower in the relaxation-time approximation.", "Our own correction for the longest sound waves, which phono3py's mesh samples poorly, gives 8% of the conductivity.", "By the fitted force constants, the lowest optical mode at Γ is 123 cm⁻¹, moving the atoms mostly perpendicular to c, with 50% of its kinetic energy on Se and 49% on Zr; and the lowest mode of the waves that double the cell, at A, is 26 cm⁻¹, moving the atoms mostly perpendicular to c, with 47% of its kinetic energy on Zr, 38% on Se and 15% on S. Under 40 cm⁻¹ the fit can be off by tens of cm⁻¹, and can hide a weak instability. A mode can be low because its atoms are heavy, so these shares needn't show which atom is held most loosely.", "A separate calculation of its harmonic spectrum, by frozen waves, found no imaginary mode at its own wavevectors.", "The remaining notes are on the crystal's structure and ground state.", "At its size, the gap in r²SCAN+rVV10 is typically 20 to 40% too narrow, by our tests, and can be under half the real one."]}, "run_times": {"this_property": ["Drawing of randomly displaced supercells: 1 s on 4 vCPUs (AMD EPYC).", "r²SCAN+rVV10 single point, 54 runs: from 6 s (21 atoms, 18 k-points) to 29 s (30 atoms, 3×3×3 k-mesh) on 16 vCPUs, summing to 9.0 min.", "r²SCAN+rVV10 single point, 78 runs: from 8 s (18 atoms, 18 k-points) to 75 s (30 atoms, 2×2×2 k-mesh) on 4 vCPUs, summing to 26 min.", "r²SCAN DFPT permittivity and Born charges with their ground state (3 atoms, 243 k-points, 1,125-point k-mesh for the density and further k-points of its own for the field's response): 23 s on 4 vCPUs (AMD EPYC 9R05).", "phono3py and FourPhonon, phonon Boltzmann transport with three-phonon scattering and randomly sampled four-phonon processes, after a fit of force constants to given forces (3 atoms, 5,733 three-phonon q-points): 5.4 min on 16 vCPUs (Intel Xeon).", "Together these used 5.6 vCPU-hours."]}}